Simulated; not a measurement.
{"material": "amorphous SiO₂/largely crystalline HfO₂ with an oxide layer of 75% Zr and 25% B", "family": "dipole layers between amorphous silica and largely crystalline hafnia", "design": {"dopant": "B", "codopant": "Zr", "share": 75}, "added_cations_1e14_per_cm2": {"B": 1.81, "Zr": 5.44}, "method": "Learned potentials made this structure. NEP89 quenched the two films, and PET-MAD relaxed them, and then, with every mass set to 25 u, melted the middle of the stack at 5000 K, held it at 3200 K for 4.5 ps, cooled it to 1400 K in 9 ps and then to 100 K, and relaxed it. r²SCAN at 500 eV (PAW, Γ point, dipole correction) then relaxed it for up to 12 steps, towards 0.12 eV/Å. Atoms tagged 0 stayed where the potentials put them, and those tagged 2 moved as one body. The undoped stacks' and crystalline oxides' values were calculated beforehand in the DFT code, with the same PAW files. A threshold shift is the vacuum step of a blank, which is the same stack with a layer of HfO₂, less this stack's.", "check_against_measurements": "This method missed its check: for six elements, differences between mean shifts were 0.32 V off, where 0.25 was allowed and predicting no change gives 0.44. That supports a large change's direction, and not its size. The other quantities are unchecked. No measured shift was compared for B. No measured shift was compared for Zr.", "limits": "There is no silicon channel, gate metal or fixed charge, and the layer was put at the interface by hand. The potentials have no explicit long-range electrostatics. PET-MAD's energies favour large dipoles more than r²SCAN's do, so it probably exaggerates differences between layers. The slab's free faces can set its gap. The melt's height is fixed by an assumed volume for each oxide, which the added thickness mostly repeats.", "note": "This is one small glass. Its step scatters from glass to glass by 0.6 to 1.2 V, depending on the layer, so only the mean of many is a prediction. A state's shares are as the DFT code divides it among the atoms, and another division would give other shares.", "zero_of_the_shifts": "The blank only adds HfO₂ to HfO₂, which should shift nothing, yet its vacuum step lies 0.26 ± 0.05 V from that of the stack with no layer, for an unknown cause. So the zero of these shifts is unsure by about that much, and those from the blank were mostly more negative than the measured ones. This layer's mean shift is negative from the blank and positive from the stack with no layer, so the calculation doesn't show which way it moves a threshold.", "threshold_shift_of_all_cells_V": {"mean": -0.106, "standard_error": 0.074, "cells": 128, "mean_from_the_stack_with_no_layer": 0.158}, "r2SCAN": {"vacuum_step_hafnia_less_silica_eV": -0.879, "slab_gap_eV": 4.152, "highest_filled_state_shares": {"Si": 0.0, "O": 0.94, "Hf": 0.06, "Zr": 0.0, "B": 0.0}, "lowest_empty_state_shares": {"Si": 0.02, "O": 0.31, "Hf": 0.02, "Zr": 0.64, "B": 0.0}, "threshold_shift_V": -0.539, "largest_force_left_eV_per_angstrom": 0.113, "dopants": {"B": {"effective_coordination_number": 2.97, "oxygen_bond_angstrom": 1.368, "share_of_its_oxygens_on_Si": 0.2, "share_of_its_oxygens_on_Hf": 0.2}, "Zr": {"effective_coordination_number": 5.36, "oxygen_bond_angstrom": 2.09, "share_of_its_oxygens_on_Si": 0.41, "share_of_its_oxygens_on_Hf": 0.63}}, "Si_O_Si_bridges": 42, "oxygens_on_one_Si": 12, "O_O_bonds": 0}, "structure_from_the_learned_potentials": {"cell_angstrom": [10.5, 10.5, 29.0], "elements": "Si O O Si Si Si Si O O Si Si O Si O O O O O O Si O O Si O O O O Si O Si O Si O O O O O O Si O O O Si O Si O Si Si O Si O Si Si O O Si O O O O O O O Si O Si O O O O O O O O O Hf Hf Hf O O O Hf O Hf O Hf O Hf Hf Hf O O O Hf O O Hf Hf O O Hf Hf O O O Hf O O Hf O O Hf O O O O O Hf Hf O O Hf O O Hf O O Hf Hf O O O O O O O O O O O Hf O O O Zr O Zr O Zr O Zr O O Zr O O O Zr O O B B O O O O O", "tags": "00011000001101010111011001100101111101110100111110001101111001001010101012121222221222212211211211212121112211121121212211221222211121121121112211111111111111111111111", "positions_angstrom": [[0.76, 0.581, 6.085], [4.452, 4.374, 8.251], [8.65, 3.185, 6.974], [4.236, 3.309, 12.094], [9.403, 4.331, 10.801], [4.683, 7.5, 6.784], [5.706, 1.906, 6.178], [0.191, 9.733, 6.792], [2.17, 0.05, 5.432], [8.631, 1.666, 6.385], [6.206, 6.889, 10.841], [4.76, 6.483, 10.237], [9.533, 9.768, 7.934], [9.784, 2.673, 14.143], [4.379, 6.017, 6.172], [0.128, 3.781, 11.767], [1.183, 1.844, 7.01], [1.764, 0.225, 11.023], [8.138, 3.376, 11.259], [8.85, 0.142, 13.055], [5.341, 3.475, 5.913], [5.575, 10.343, 9.798], [7.203, 2.715, 12.412], [3.704, 10.429, 7.688], [3.813, 7.754, 8.14], [5.998, 8.43, 11.461], [9.227, 5.908, 11.167], [9.352, 4.511, 7.578], [2.787, 3.875, 6.274], [0.126, 3.88, 13.422], [4.206, 8.718, 5.794], [0.807, 0.233, 14.845], [10.318, 9.898, 9.349], [7.12, 3.622, 13.78], [1.254, 1.343, 15.92], [8.239, 9.077, 13.068], [7.197, 1.58, 5.635], [6.578, 5.972, 12.106], [3.584, 3.419, 9.309], [5.691, 2.609, 11.86], [8.646, 0.603, 7.627], [3.783, 4.093, 10.757], [1.56, 3.396, 7.222], [2.054, 3.38, 8.767], [3.572, 7.403, 9.695], [1.566, 3.954, 14.142], [1.702, 7.441, 11.801], [2.732, 0.666, 12.27], [3.599, 8.857, 10.382], [7.62, 7.162, 7.933], [9.89, 1.242, 5.392], [4.726, 0.668, 8.718], [4.894, 9.54, 11.054], [3.074, 2.224, 12.343], [8.622, 8.436, 7.93], [0.334, 9.992, 10.857], [7.178, 6.922, 9.508], [3.923, 1.834, 9.541], [4.811, 10.469, 17.74], [9.582, 4.357, 9.174], [0.354, 4.46, 6.943], [0.393, 8.461, 11.51], [4.675, 0.869, 5.458], [4.265, 4.461, 6.627], [9.729, 0.275, 11.725], [3.661, 10.243, 6.062], [2.174, 6.846, 10.35], [8.454, 5.859, 7.349], [2.675, 8.074, 12.91], [5.608, 1.663, 7.794], [7.667, 1.22, 12.928], [6.298, 7.531, 7.046], [4.874, 5.199, 19.93], [6.615, 1.734, 23.606], [10.265, 6.858, 17.745], [5.177, 1.732, 22.08], [8.868, 10.472, 19.438], [10.433, 5.228, 22.076], [6.29, 10.481, 21.793], [9.06, 5.226, 23.544], [3.764, 6.988, 21.601], [10.427, 1.732, 22.077], [4.028, 8.963, 15.369], [5.175, 8.734, 22.086], [3.762, 10.486, 21.598], [7.763, 10.481, 23.178], [9.022, 3.472, 21.593], [3.614, 6.996, 19.533], [7.765, 6.98, 23.178], [7.766, 3.477, 23.176], [2.564, 8.621, 19.538], [2.389, 5.401, 19.148], [3.804, 8.738, 23.558], [8.451, 3.517, 15.399], [4.789, 4.882, 15.852], [9.015, 6.982, 21.594], [6.288, 8.711, 18.353], [3.501, 10.434, 19.491], [1.363, 8.733, 23.605], [7.648, 8.625, 19.777], [2.513, 6.982, 23.183], [8.946, 3.513, 19.522], [6.298, 3.48, 21.785], [3.935, 1.897, 15.524], [2.411, 1.836, 19.602], [3.634, 3.493, 19.402], [1.049, 3.48, 21.785], [6.621, 5.228, 23.606], [3.283, 0.162, 16.177], [4.328, 4.272, 13.4], [4.91, 7.13, 14.27], [2.514, 3.48, 23.179], [5.13, 3.425, 18.016], [5.018, 8.821, 19.936], [1.042, 6.982, 21.792], [7.683, 1.87, 19.489], [1.04, 10.483, 21.792], [9.083, 7.145, 19.437], [2.51, 10.483, 23.182], [9.056, 8.732, 23.548], [2.009, 5.971, 16.071], [5.999, 5.229, 17.635], [3.806, 1.733, 23.554], [3.771, 3.479, 21.597], [6.266, 1.623, 18.119], [6.29, 6.983, 21.794], [1.369, 5.23, 23.605], [10.427, 8.733, 22.078], [5.182, 5.23, 22.081], [10.063, 5.304, 19.937], [9.797, 4.814, 16.269], [10.128, 8.742, 19.95], [9.012, 10.483, 21.591], [2.306, 0.072, 17.864], [4.939, 1.67, 19.87], [6.616, 8.731, 23.608], [7.622, 4.842, 18.781], [5.006, 7.009, 17.962], [1.363, 1.736, 23.607], [7.338, 10.364, 17.951], [0.959, 5.127, 17.693], [10.019, 0.214, 17.891], [3.809, 5.231, 23.55], [9.056, 1.727, 23.551], [9.423, 6.878, 12.85], [2.398, 3.51, 17.386], [1.816, 7.48, 14.745], [9.768, 0.061, 14.392], [0.895, 1.578, 18.14], [4.215, 10.448, 12.212], [5.919, 5.434, 14.111], [6.247, 9.098, 14.46], [0.958, 6.399, 12.809], [8.969, 6.612, 16.133], [10.17, 1.665, 19.986], [7.673, 7.318, 17.586], [9.47, 5.089, 13.752], [3.14, 3.736, 15.445], [10.394, 3.398, 18.13], [7.264, 5.257, 15.869], [5.047, 8.396, 14.691], [7.332, 8.476, 13.944], [1.502, 9.378, 15.491], [1.839, 0.395, 13.582], [7.446, 2.476, 16.694], [10.269, 7.515, 14.794], [7.694, 7.188, 14.271]]}, "structure_after_r2SCAN": {"cell_angstrom": [10.5, 10.5, 29.0], "elements": "Si O O Si Si Si Si O O Si Si O Si O O O O O O Si O O Si O O O O Si O Si O Si O O O O O O Si O O O Si O Si O Si Si O Si O Si Si O O Si O O O O O O O Si O Si O O O O O O O O O Hf Hf Hf O O O Hf O Hf O Hf O Hf Hf Hf O O O Hf O O Hf Hf O O Hf Hf O O O Hf O O Hf O O Hf O O O O O Hf Hf O O Hf O O Hf O O Hf Hf O O O O O O O O O O O Hf O O O Zr O Zr O Zr O Zr O O Zr O O O Zr O O B B O O O O O", "tags": "00011000001101010111011001100101111101110100111110001101111001001010101012121222221222212211211211212121112211121121212211221222211121121121112211111111111111111111111", "positions_angstrom": [[0.76, 0.581, 6.085], [4.452, 4.374, 8.251], [8.65, 3.185, 6.974], [4.269, 3.387, 12.071], [9.423, 4.451, 10.78], [4.683, 7.5, 6.784], [5.706, 1.906, 6.178], [0.191, 9.733, 6.792], [2.17, 0.05, 5.432], [8.631, 1.666, 6.385], [6.21, 6.906, 10.815], [4.749, 6.517, 10.249], [9.533, 9.768, 7.934], [9.868, 2.86, 14.06], [4.379, 6.017, 6.172], [0.182, 3.932, 11.7], [1.183, 1.844, 7.01], [1.826, 0.304, 10.939], [8.169, 3.502, 11.242], [8.907, 0.307, 12.987], [5.341, 3.475, 5.913], [5.618, 10.353, 9.767], [7.229, 2.849, 12.378], [3.704, 10.429, 7.688], [3.813, 7.754, 8.14], [6.038, 8.451, 11.438], [9.254, 6.042, 11.074], [9.352, 4.511, 7.578], [2.787, 3.875, 6.274], [0.191, 4.08, 13.342], [4.206, 8.718, 5.794], [0.854, 0.371, 14.775], [10.328, 9.932, 9.331], [7.158, 3.744, 13.742], [1.375, 1.552, 15.733], [8.271, 9.263, 12.967], [7.197, 1.58, 5.635], [6.607, 5.976, 12.046], [3.583, 3.423, 9.306], [5.725, 2.71, 11.81], [8.646, 0.603, 7.627], [3.767, 4.134, 10.732], [1.56, 3.396, 7.222], [2.054, 3.38, 8.767], [3.576, 7.436, 9.688], [1.63, 4.158, 14.051], [1.725, 7.517, 11.748], [2.787, 0.73, 12.199], [3.642, 8.899, 10.35], [7.62, 7.162, 7.933], [9.89, 1.242, 5.392], [4.726, 0.668, 8.718], [4.939, 9.564, 11.029], [3.128, 2.281, 12.339], [8.622, 8.436, 7.93], [0.38, 10.095, 10.818], [7.165, 6.926, 9.484], [3.933, 1.839, 9.546], [4.932, 10.62, 17.478], [9.582, 4.357, 9.174], [0.354, 4.46, 6.943], [0.427, 8.571, 11.486], [4.675, 0.869, 5.458], [4.265, 4.461, 6.627], [9.807, 0.432, 11.669], [3.661, 10.243, 6.062], [2.157, 6.918, 10.292], [8.454, 5.859, 7.349], [2.722, 8.169, 12.816], [5.608, 1.663, 7.794], [7.713, 1.362, 12.87], [6.298, 7.531, 7.046], [5.055, 5.407, 19.618], [6.776, 1.93, 23.34], [10.385, 7.1, 17.528], [5.338, 1.929, 21.814], [9.003, 10.672, 19.176], [10.593, 5.424, 21.81], [6.45, 10.678, 21.527], [9.22, 5.423, 23.278], [3.924, 7.184, 21.334], [10.588, 1.929, 21.811], [4.003, 9.068, 15.159], [5.335, 8.93, 21.82], [3.922, 10.682, 21.331], [7.923, 10.678, 22.912], [9.182, 3.669, 21.326], [3.739, 7.206, 19.272], [7.926, 7.177, 22.912], [7.926, 3.674, 22.91], [2.685, 8.814, 19.273], [2.534, 5.58, 18.979], [3.964, 8.934, 23.292], [8.557, 3.732, 15.304], [4.84, 5.081, 15.76], [9.176, 7.179, 21.327], [6.419, 8.913, 18.116], [3.636, 10.616, 19.255], [1.524, 8.929, 23.339], [7.775, 8.847, 19.555], [2.673, 7.179, 22.916], [9.02, 3.68, 19.274], [6.459, 3.677, 21.518], [4.038, 2.086, 15.382], [2.538, 2.021, 19.416], [3.699, 3.685, 19.166], [1.209, 3.677, 21.519], [6.781, 5.425, 23.34], [3.387, 0.337, 15.97], [4.374, 4.371, 13.351], [4.973, 7.264, 14.082], [2.675, 3.677, 22.913], [5.204, 3.57, 17.814], [5.146, 9.011, 19.69], [1.202, 7.179, 21.526], [7.793, 2.043, 19.286], [1.2, 10.68, 21.525], [9.204, 7.374, 19.195], [2.671, 10.68, 22.916], [9.216, 8.929, 23.282], [2.092, 6.168, 15.978], [6.055, 5.398, 17.536], [3.966, 1.929, 23.288], [3.931, 3.675, 21.33], [6.356, 1.788, 17.921], [6.451, 7.18, 21.528], [1.529, 5.426, 23.339], [10.587, 8.93, 21.812], [5.342, 5.426, 21.815], [10.254, 5.484, 19.618], [9.904, 5.054, 16.12], [10.272, 8.949, 19.686], [9.172, 10.68, 21.325], [2.436, 0.298, 17.656], [5.076, 1.816, 19.634], [6.776, 8.928, 23.342], [7.749, 5.069, 18.596], [5.126, 7.235, 17.71], [1.524, 1.932, 23.34], [7.461, 10.566, 17.719], [0.98, 5.32, 17.608], [10.146, 0.422, 17.625], [3.97, 5.428, 23.284], [9.216, 1.924, 23.285], [9.481, 7.06, 12.726], [2.447, 3.683, 17.265], [1.903, 7.672, 14.686], [9.811, 0.239, 14.327], [1.024, 1.79, 17.936], [4.267, 10.504, 12.161], [5.982, 5.562, 14.05], [6.262, 9.248, 14.347], [0.984, 6.482, 12.734], [9.057, 6.824, 15.948], [10.308, 1.856, 19.733], [7.808, 7.557, 17.392], [9.496, 5.266, 13.658], [3.209, 3.914, 15.324], [10.427, 3.548, 17.861], [7.346, 5.447, 15.747], [5.064, 8.52, 14.522], [7.356, 8.641, 13.814], [1.515, 9.539, 15.471], [1.883, 0.418, 13.493], [7.569, 2.705, 16.6], [10.335, 7.735, 14.625], [7.733, 7.355, 14.111]]}, "run_times": ["melt and quench of 2 cells with the learned potential PET-MAD, 64 runs (167 atoms): 2,121 to 6,222 s each on 4 vCPUs (AMD EPYC, Intel Xeon).", "r²SCAN relaxation, 128 runs (167 atoms): 126 to 1,137 s each on 16 vCPUs (AMD EPYC, Intel Xeon).", "HSE06 single point, 4 runs (167 atoms): 639 to 1,405 s each on 16 vCPUs (AMD EPYC, Intel Xeon)."]}